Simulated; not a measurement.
{"formula": "FeNbO4", "space_group": "P2/c", "property": "electronic permittivity and Born charges", "method": {"name": "HSE06 perturbation theory, with the ions held, on the structure from r²SCAN+U (U = 2.5 eV on Fe), in its magnetic order", "program": "dft", "known_error": "In our tests of HSE06 on 15 magnetic insulators, beside four in which it gave no value or didn't finish, the electronic permittivity was typically 6% from the measured one, and no crystal's mean error was much over 10%, except in two compounds of Eu, whose values were 20 and 51% too high."}, "notes": ["The indices and the reflectance, at normal incidence, hold well below the gap and above the vibrations, and the polarisability is by Clausius and Mossotti's relation. A single permittivity is a mean over directions, and the single index and the reflectance follow from the mean electronic permittivity. The principal indices are listed lowest first, and the birefringence is their spread.", "Tensors have x along a and y in the plane of a and b, and a Born tensor is that of the atom at its site's listed position, with a row for each direction of the field. An element's sites are numbered in the structure's order.", "The structure's stability wasn't tested in HSE06.", "The remaining notes are on the crystal's structure and ground state.", "In our tests on oxides, the gap in r²SCAN with a U missed measured ones by 0.5 eV on average, and was about as often too wide as too narrow.", "r²SCAN+U can choose the wrong magnetic order, or give one to a crystal that really has none."], "values": {"electronic_permittivity": 5.56, "refractive_index": 2.36, "principal_refractive_indices": [2.267, 2.392, 2.413], "birefringence": 0.146, "reflectance_below_the_gap": 0.164, "electronic_polarisability_Å3_per_formula_unit": 9.45, "electronic_permittivity_tensor": [[5.81, 0, -0.03], [0, 5.14, 0], [-0.03, 0, 5.74]], "born_charges_e": [{"site": "Fe", "mean": 4.39, "tensor": [[4.91, 0, 0.18], [0, 3.97, 0], [0.09, 0, 4.3]]}, {"site": "Nb", "mean": 6.77, "tensor": [[6.58, 0, -0.41], [0, 6.2, 0], [-0.29, 0, 7.54]]}, {"site": "O1", "mean": -2.77, "tensor": [[-3.13, -1.46, 1.21], [-1.34, -2.61, 0.46], [1.15, 0.37, -2.59]]}, {"site": "O2", "mean": -2.81, "tensor": [[-2.62, -0.81, -1.1], [-0.77, -2.48, 0.39], [-1.06, 0.51, -3.33]]}]}, "structure": {"cell": {"a": 4.667, "b": 5.631, "c": 4.994, "beta": 90.55}, "sites": [["Fe", "2e", 0, 0.1695, 0.25], ["Nb", "2f", 0.5, 0.684, 0.25], ["O", "4g", 0.2315, 0.1153, 0.917], ["O", "4g", 0.275, 0.3873, 0.4237]], "relaxed_in": "r²SCAN+U (U = 2.5 eV on Fe)", "starting_structure": "a measured one from the Crystallography Open Database"}, "ground_state": {"method": "r²SCAN+U", "program": "dft", "energy_above_hull_meV_per_atom": 0, "magnetic_order": "antiferromagnetic"}, "run_times": {"this_property": ["HSE06 single point (24 atoms, 18 k-points, spin-polarised): 38 s on 16 vCPUs (AMD EPYC).", "HSE06 DFPT permittivity and Born charges with their ground state (24 atoms, 18 k-points, spin-polarised): 12 min on 32 vCPUs (AMD EPYC).", "Together these used 6.8 vCPU-hours."]}}